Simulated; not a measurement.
{"material": "amorphous SiO₂/largely crystalline HfO₂ with an oxide layer of 50% Al and 50% Hg", "family": "dipole layers between amorphous silica and largely crystalline hafnia", "design": {"dopant": "Hg", "codopant": "Al", "share": 50}, "added_cations_1e14_per_cm2": {"Al": 3.63, "Hg": 3.63}, "method": "Learned potentials made this structure. NEP89 quenched the two films, and PET-MAD relaxed them, and then, with every mass set to 25 u, melted the middle of the stack at 5000 K, held it at 3200 K for 4.5 ps, cooled it to 1400 K in 9 ps and then to 100 K, and relaxed it. r²SCAN at 500 eV (PAW, Γ point, dipole correction) then relaxed it for up to 12 steps, towards 0.12 eV/Å. Atoms tagged 0 stayed where the potentials put them, and those tagged 2 moved as one body. The undoped stacks' and crystalline oxides' values were calculated beforehand in the DFT code, with the same PAW files. A threshold shift is the vacuum step of a blank, which is the same stack with a layer of HfO₂, less this stack's.", "check_against_measurements": "This method missed its check: for six elements, differences between mean shifts were 0.32 V off, where 0.25 was allowed and predicting no change gives 0.44. That supports a large change's direction, and not its size. The other quantities are unchecked. Measured with Al alone, in other stacks: +40 mV for each 10¹⁴/cm² (Suarez-Segovia et al., IEEE Electron Device Letters), and +0.12 V for 0.56 nm of its oxide (Zheng et al., IEEE Transactions on Electron Devices, 2022). No measured shift was compared for Hg.", "limits": "There is no silicon channel, gate metal or fixed charge, and the layer was put at the interface by hand. The potentials have no explicit long-range electrostatics. PET-MAD's energies favour large dipoles more than r²SCAN's do, so it probably exaggerates differences between layers. The slab's free faces can set its gap. The melt's height is fixed by an assumed volume for each oxide, which the added thickness mostly repeats.", "note": "This is one small glass. Its step scatters from glass to glass by 0.6 to 1.2 V, depending on the layer, so only the mean of many is a prediction. A state's shares are as the DFT code divides it among the atoms, and another division would give other shares.", "zero_of_the_shifts": "The blank only adds HfO₂ to HfO₂, which should shift nothing, yet its vacuum step lies 0.26 ± 0.05 V from that of the stack with no layer, for an unknown cause. So the zero of these shifts is unsure by about that much, and those from the blank were mostly more negative than the measured ones.", "threshold_shift_of_all_cells_V": {"mean": -0.323, "standard_error": 0.075, "cells": 103, "mean_from_the_stack_with_no_layer": -0.052}, "r2SCAN": {"vacuum_step_hafnia_less_silica_eV": -1.121, "slab_gap_eV": 0.766, "highest_filled_state_shares": {"Si": 0.0, "O": 0.94, "Hf": 0.05, "Al": 0.01, "Hg": 0.0}, "lowest_empty_state_shares": {"Si": 0.02, "O": 0.48, "Hf": 0.01, "Al": 0.01, "Hg": 0.48}, "threshold_shift_V": -0.658, "largest_force_left_eV_per_angstrom": 1.004, "dopants": {"Al": {"effective_coordination_number": 4.33, "oxygen_bond_angstrom": 1.815, "share_of_its_oxygens_on_Si": 0.28, "share_of_its_oxygens_on_Hf": 0.78}, "Hg": {"effective_coordination_number": 2.65, "oxygen_bond_angstrom": 2.138, "share_of_its_oxygens_on_Si": 0.73, "share_of_its_oxygens_on_Hf": 0.36}}, "Si_O_Si_bridges": 40, "oxygens_on_one_Si": 16, "O_O_bonds": 0}, "structure_from_the_learned_potentials": {"cell_angstrom": [10.5, 10.5, 29.0], "elements": "Si O O Si O O O O O O O O O O Si O O O O Si O Si O Si O O O Si O O Si O Si Si O O O O O Si O O Si Si Si Si Si O O O O O O Si Si O O O Si Si Si Si O O O O O O Si Si O O O O O Hf O O Hf Hf O O O Hf Hf O Hf O Hf O O Hf O O O O O O O O O O Hf Hf O Hf O Hf Hf Hf O O Hf O O O O O O O O Hf O O O O O O Hf O O Hf O Hf Hf O Hf O Hf Hf Hf O O O O Al Hg O Al O Hg O Hg Hg Al O O O Al O O O", "tags": "011000001100101101111111010100100110011011101011111001101100001100000110122221121212221222111222221221211121111121112211121121211222111122212122111111111111111111", "positions_angstrom": [[5.218, 5.362, 8.073], [1.308, 6.287, 11.646], [8.213, 3.755, 9.382], [4.324, 3.213, 6.185], [1.137, 1.319, 6.0], [6.629, 0.207, 6.203], [0.399, 10.289, 8.155], [4.559, 6.758, 7.514], [2.592, 5.029, 9.684], [2.402, 3.7, 14.267], [2.836, 3.386, 5.543], [2.194, 7.564, 6.73], [0.677, 8.266, 10.182], [7.838, 1.337, 8.32], [1.961, 3.55, 9.34], [9.613, 5.993, 10.16], [4.456, 1.588, 6.313], [8.825, 9.196, 9.351], [6.413, 6.978, 11.81], [8.177, 1.717, 12.723], [5.558, 5.711, 9.614], [4.583, 9.657, 9.465], [4.215, 0.226, 10.615], [5.2, 2.48, 13.554], [0.028, 6.51, 5.582], [9.235, 2.469, 13.673], [10.154, 7.907, 7.736], [10.488, 7.044, 11.094], [5.563, 3.87, 5.308], [4.366, 4.037, 7.607], [3.555, 4.767, 13.848], [4.326, 9.26, 6.362], [7.028, 4.199, 6.01], [9.56, 4.679, 9.196], [9.601, 7.674, 12.262], [3.38, 8.829, 8.726], [7.637, 2.713, 6.219], [5.648, 8.518, 9.925], [4.374, 2.237, 12.184], [1.472, 2.885, 6.279], [3.794, 7.072, 10.928], [8.333, 0.085, 12.994], [1.274, 7.709, 17.707], [0.607, 7.782, 6.412], [2.758, 5.842, 11.11], [0.201, 0.11, 6.533], [8.1, 10.116, 16.188], [6.735, 2.231, 13.173], [3.459, 6.13, 14.703], [4.64, 1.497, 14.673], [0.482, 7.674, 16.314], [1.792, 2.91, 7.871], [9.182, 0.542, 6.222], [5.398, 7.028, 10.608], [7.514, 2.294, 9.656], [9.522, 5.233, 7.632], [5.873, 2.33, 9.958], [3.04, 2.519, 10.012], [10.381, 8.952, 8.968], [7.81, 1.194, 6.718], [5.103, 0.162, 6.755], [3.623, 8.076, 7.301], [0.352, 3.757, 9.672], [8.237, 1.815, 11.06], [5.194, 0.178, 8.362], [0.514, 9.245, 5.698], [6.644, 5.122, 7.305], [0.252, 3.848, 5.806], [9.777, 5.136, 6.044], [4.406, 1.865, 10.637], [3.405, 4.921, 12.237], [8.309, 4.967, 5.323], [8.803, 4.484, 18.157], [5.382, 8.349, 21.867], [5.384, 5.63, 21.682], [1.886, 6.884, 23.264], [1.885, 5.631, 21.682], [8.753, 1.927, 18.199], [8.8, 0.375, 19.525], [5.38, 1.629, 23.256], [6.624, 0.066, 15.791], [3.63, 0.336, 23.62], [3.642, 9.758, 20.135], [7.131, 9.467, 22.153], [0.133, 4.222, 22.17], [1.88, 3.104, 21.874], [4.301, 7.116, 16.249], [7.129, 2.776, 23.69], [8.879, 1.629, 23.258], [8.882, 3.107, 21.877], [5.308, 2.123, 18.015], [7.102, 3.094, 18.475], [7.09, 9.659, 20.068], [7.131, 8.031, 23.686], [1.876, 0.381, 21.669], [8.886, 5.635, 21.688], [8.879, 0.382, 21.669], [1.884, 8.351, 21.866], [0.09, 4.563, 20.036], [0.13, 2.776, 23.692], [5.38, 0.378, 21.668], [6.023, 6.484, 15.527], [3.632, 4.219, 22.163], [2.204, 2.978, 16.058], [8.475, 6.816, 17.443], [5.478, 5.982, 19.536], [3.634, 8.033, 23.685], [2.167, 5.616, 19.476], [7.362, 5.353, 16.398], [8.935, 6.008, 19.433], [5.454, 9.966, 18.079], [3.886, 4.293, 19.809], [5.383, 6.883, 23.265], [1.851, 3.796, 18.256], [0.452, 6.877, 18.921], [3.758, 3.819, 16.806], [7.129, 0.334, 23.625], [3.636, 5.588, 23.637], [5.45, 7.431, 17.996], [0.357, 1.519, 19.393], [6.048, 4.849, 17.889], [3.633, 9.467, 22.149], [7.148, 4.484, 20.082], [8.14, 9.657, 17.818], [7.133, 5.588, 23.643], [8.586, 8.809, 15.347], [8.883, 8.354, 21.875], [10.471, 9.666, 20.081], [10.422, 3.188, 18.43], [5.383, 3.103, 21.871], [0.14, 5.588, 23.646], [1.879, 1.629, 23.257], [2.578, 6.691, 17.563], [5.174, 0.658, 19.614], [4.745, 0.414, 16.344], [3.991, 9.051, 15.766], [0.134, 9.469, 22.151], [0.128, 0.334, 23.626], [8.885, 6.886, 23.271], [1.844, 0.081, 19.524], [7.132, 4.221, 22.168], [1.715, 9.213, 18.054], [3.63, 2.777, 23.686], [0.137, 8.032, 23.684], [7.675, 3.372, 16.114], [3.719, 3.114, 18.442], [10.257, 9.968, 13.853], [3.649, 6.757, 19.955], [9.323, 7.382, 15.984], [7.245, 7.12, 19.693], [2.049, 9.632, 14.902], [8.78, 6.024, 14.972], [7.709, 6.489, 13.269], [8.281, 9.498, 11.231], [6.7, 8.634, 18.601], [2.766, 1.141, 16.54], [5.02, 4.035, 14.0], [0.11, 3.054, 16.341], [9.109, 2.497, 15.468], [7.016, 1.663, 19.911], [9.156, 0.776, 15.842], [3.296, 1.602, 19.332]]}, "structure_after_r2SCAN": {"cell_angstrom": [10.5, 10.5, 29.0], "elements": "Si O O Si O O O O O O O O O O Si O O O O Si O Si O Si O O O Si O O Si O Si Si O O O O O Si O O Si Si Si Si Si O O O O O O Si Si O O O Si Si Si Si O O O O O O Si Si O O O O O Hf O O Hf Hf O O O Hf Hf O Hf O Hf O O Hf O O O O O O O O O O Hf Hf O Hf O Hf Hf Hf O O Hf O O O O O O O O Hf O O O O O O Hf O O Hf O Hf Hf O Hf O Hf Hf Hf O O O O Al Hg O Al O Hg O Hg Hg Al O O O Al O O O", "tags": "011000001100101101111111010100100110011011101011111001101100001100000110122221121212221222111222221221211121111121112211121121211222111122212122111111111111111111", "positions_angstrom": [[5.218, 5.362, 8.073], [1.309, 6.227, 11.676], [8.208, 3.717, 9.452], [4.324, 3.213, 6.185], [1.137, 1.319, 6.0], [6.629, 0.207, 6.203], [0.399, 10.289, 8.155], [4.559, 6.758, 7.514], [2.592, 4.98, 9.724], [2.162, 3.222, 14.112], [2.836, 3.386, 5.543], [2.194, 7.564, 6.73], [0.682, 8.235, 10.175], [7.838, 1.337, 8.32], [1.943, 3.516, 9.346], [9.601, 5.982, 10.172], [4.456, 1.588, 6.313], [8.862, 9.264, 9.346], [6.473, 7.014, 11.728], [7.946, 1.322, 12.64], [5.532, 5.67, 9.626], [4.566, 9.656, 9.445], [4.215, 0.184, 10.617], [5.147, 2.158, 13.573], [0.028, 6.51, 5.582], [9.154, 1.643, 13.685], [10.154, 7.907, 7.736], [10.538, 7.0, 11.056], [5.563, 3.87, 5.308], [4.366, 4.037, 7.607], [3.32, 4.33, 13.863], [4.326, 9.26, 6.362], [7.028, 4.199, 6.01], [9.542, 4.651, 9.192], [9.625, 7.586, 12.276], [3.38, 8.829, 8.726], [7.637, 2.713, 6.219], [5.59, 8.467, 9.916], [4.311, 2.11, 12.198], [1.472, 2.885, 6.279], [3.794, 6.95, 11.056], [7.635, -0.296, 12.842], [0.924, 6.764, 17.579], [0.607, 7.782, 6.412], [2.754, 5.711, 11.181], [0.201, 0.11, 6.533], [7.883, 9.144, 16.081], [6.704, 2.265, 13.126], [3.089, 5.61, 14.788], [4.755, 0.97, 14.559], [0.12, 6.885, 16.15], [1.792, 2.91, 7.871], [9.182, 0.542, 6.222], [5.347, 6.975, 10.596], [7.491, 2.24, 9.665], [9.522, 5.233, 7.632], [5.841, 2.311, 9.972], [3.004, 2.469, 10.024], [10.381, 8.952, 8.968], [7.81, 1.194, 6.718], [5.103, 0.162, 6.755], [3.623, 8.076, 7.301], [0.339, 3.745, 9.672], [8.158, 1.611, 11.031], [5.194, 0.178, 8.362], [0.514, 9.245, 5.698], [6.644, 5.122, 7.305], [0.252, 3.848, 5.806], [9.777, 5.136, 6.044], [4.378, 1.827, 10.632], [3.336, 4.709, 12.282], [8.309, 4.967, 5.323], [8.6, 3.434, 18.105], [5.128, 7.354, 21.714], [5.13, 4.635, 21.53], [1.632, 5.89, 23.112], [1.631, 4.636, 21.53], [8.533, 0.899, 17.931], [8.56, -0.579, 19.387], [5.126, 0.634, 23.103], [6.499, -0.692, 15.673], [3.376, -0.659, 23.468], [3.397, 8.807, 19.951], [6.877, 8.472, 22.0], [-0.121, 3.227, 22.018], [1.626, 2.109, 21.721], [4.02, 6.581, 16.24], [6.875, 1.782, 23.538], [8.625, 0.634, 23.106], [8.628, 2.113, 21.725], [5.067, 1.175, 17.839], [6.899, 2.153, 18.276], [6.824, 8.718, 19.904], [6.877, 7.036, 23.534], [1.622, -0.614, 21.517], [8.632, 4.641, 21.536], [8.625, -0.613, 21.517], [1.63, 7.356, 21.714], [-0.09, 3.598, 19.89], [-0.124, 1.781, 23.539], [5.126, -0.616, 21.516], [5.71, 5.926, 15.453], [3.378, 3.224, 22.01], [1.862, 2.26, 15.781], [8.135, 5.698, 17.182], [5.212, 5.017, 19.42], [3.38, 7.038, 23.533], [1.883, 4.663, 19.342], [6.855, 4.47, 16.102], [8.631, 4.972, 19.343], [5.292, 9.079, 17.868], [3.602, 3.31, 19.621], [5.129, 5.888, 23.113], [1.606, 2.927, 17.986], [0.107, 5.929, 18.742], [3.546, 2.68, 16.566], [6.875, -0.66, 23.473], [3.382, 4.593, 23.485], [5.123, 6.552, 17.992], [0.086, 0.562, 19.308], [5.777, 3.927, 17.706], [3.379, 8.473, 21.996], [6.885, 3.541, 19.908], [7.96, 8.643, 17.66], [6.879, 4.593, 23.49], [8.231, 7.84, 15.181], [8.629, 7.359, 21.722], [10.216, 8.686, 19.909], [10.21, 2.217, 18.32], [5.129, 2.108, 21.718], [-0.114, 4.594, 23.493], [1.625, 0.634, 23.105], [2.261, 5.84, 17.437], [4.944, -0.324, 19.441], [4.65, -0.239, 16.147], [3.74, 8.475, 15.697], [-0.12, 8.475, 21.998], [-0.126, -0.66, 23.473], [8.631, 5.891, 23.118], [1.576, -0.882, 19.442], [6.878, 3.227, 22.015], [1.373, 8.307, 17.854], [3.376, 1.782, 23.534], [-0.117, 7.037, 23.532], [7.388, 2.44, 16.01], [3.43, 2.166, 18.25], [9.64, 9.221, 13.678], [3.372, 5.771, 19.828], [8.966, 6.388, 15.8], [7.015, 6.166, 19.514], [1.326, 9.066, 15.599], [8.397, 5.121, 14.681], [7.394, 5.925, 13.135], [7.835, 9.204, 11.021], [6.46, 7.678, 18.482], [2.348, 0.304, 15.866], [4.807, 3.648, 14.185], [-0.158, 2.138, 16.23], [8.849, 1.583, 15.438], [6.799, 0.717, 19.703], [9.073, -0.265, 15.628], [2.977, 0.574, 18.948]]}, "run_times": ["melt and quench of 2 cells with the learned potential PET-MAD, 64 runs (162 atoms): 2,296 to 6,358 s each on 4 vCPUs (AMD EPYC, Intel Xeon).", "r²SCAN relaxation, 126 runs (162 atoms): 115 to 1,462 s each on 16 vCPUs (AMD EPYC, Intel Xeon).", "HSE06 single point, 4 runs (162 atoms): 617 to 666 s each on 16 vCPUs (AMD EPYC)."]}